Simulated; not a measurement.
{"formula": "MgFe2(PO4)2", "space_group": "P1", "property": "pair of antisites", "of": {"defect": "Fe and Mg on each other's sites", "charge": 0}, "method": {"name": "r²SCAN+U (U = 2.5 eV on Fe) supercell, relaxed in a fixed cell", "program": "dft", "known_error": "It wasn't checked against measurement; in our tests larger cells changed it by up to 0.52 eV, and may change it by more where the two atoms aren't neighbours or leave their sites."}, "notes": ["Two nearby atoms of unlike elements, from among Fe and Mg, were exchanged in an antiferromagnetic supercell of 104 atoms that repeats every 10.3 Å, and all atoms were relaxed in the fixed cell.", "Only the neutral defect was calculated, though in a crystal with a gap a charged one may cost less.", "An element's sites are numbered in the order in which the structure lists them.", "The remaining notes are on the crystal's structure and ground state.", "In our tests on oxides, the gap in r²SCAN with a U missed measured ones by 0.5 eV on average, and was about as often too wide as too narrow.", "r²SCAN+U can choose the wrong magnetic order, or give one to a crystal that really has none."], "caution": "Some of these results are doubtful; see the notes after them.", "structure": {"cell": {"a": 4.986, "b": 5.132, "c": 6.54, "alpha": 74.91, "beta": 87.43, "gamma": 67.2}, "sites": [["Mg", "1a", 0, 0, 0], ["Fe", "1a", 0.2293, 0.2887, 0.3586], ["Fe", "1a", 0.6544, 0.7954, 0.747], ["P", "1a", 0.3198, 0.4079, 0.8433], ["P", "1a", 0.5993, 0.6791, 0.2756], ["O", "1a", 0.1148, 0.7362, 0.7689], ["O", "1a", 0.1995, 0.2625, 0.0402], ["O", "1a", 0.3011, 0.6762, 0.2246], ["O", "1a", 0.333, 0.2319, 0.6812], ["O", "1a", 0.5612, 0.8789, 0.4261], ["O", "1a", 0.6327, 0.3889, 0.8812], ["O", "1a", 0.7178, 0.8057, 0.0682], ["O", "1a", 0.8104, 0.3692, 0.3843]], "relaxed_in": "r²SCAN+U (U = 2.5 eV on Fe)", "starting_structure": "a calculated one from the Materials Project"}, "values": {"energy_to_exchange_two_nearby_atoms_eV": -0.13}, "ground_state": {"method": "r²SCAN+U", "program": "dft", "energy_above_hull_meV_per_atom": 37, "magnetic_order": "antiferromagnetic"}, "notes_on_the_results": {"notes": ["The cheapest pair is Fe1–Mg (3.56 Å), whose exchange takes −0.13 eV. Since that is below zero, the crystal is lower with some atoms exchanged than in this order.", "The mean distance to the atoms that were nearest to each site goes from 2.08 to 2.02 Å with Mg on Fe1's site (5 O) and from 2.07 to 2.13 Å with Fe on Mg's site (5 O, which end at 1.98 to 2.35 Å).", "The exchanged atoms' moments: Fe +3.4 μB, against +3.4 on its own site. Each is counted in a sphere whose size follows the atom's shortest bond, so part of a change can come from that. The crystal's gap in r²SCAN+U is 2.68 eV, and the swap leaves no level deep in it, and no free electrons or holes.", "With a U, electrons can settle in several states. Those beside the swap weren't fully searched, and no start moved an electron between atoms, so a lower state may have been missed.", "A learned potential (PET-OMat) gave DFT its first guesses, and found no other low minimum by pushing the atoms around this pair, leaving aside any in which it goes back. Also relaxed: Fe1–Mg (3.52 Å), 0.01 eV higher; Fe2–Mg (3.06 Å), 0.08 eV higher; Fe2–Mg (3.50 Å), 0.09 eV higher."]}, "run_times": {"this_property": ["The learned potential PET-OMat, relaxations of a supercell with an antisite pair (104 atoms, 4 defect positions): 1.7 min on 16 vCPUs (AMD EPYC).", "r²SCAN+U relaxation in a fixed cell, 6 runs (104 atoms, 8 k-points, spin-polarised): from 1.8 min (5 steps) to 35 min (17 steps) on 16 vCPUs, summing to 1.7 h.", "r²SCAN+U single point, 10 runs (spin-polarised): from 20 s (26 atoms, 72 k-points) to 3.8 min (104 atoms, 18 k-points) on 16 vCPUs, summing to 20 min.", "Together these used 33 vCPU-hours.", "Its runs, timed or not, include those on the perfect crystal."]}}